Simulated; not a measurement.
{"material": "amorphous SiO₂/largely crystalline HfO₂ with an oxide layer of 75% P and 25% Al", "family": "dipole layers between amorphous silica and largely crystalline hafnia", "design": {"dopant": "P", "codopant": "Al", "share": 25}, "added_cations_1e14_per_cm2": {"Al": 1.81, "P": 5.44}, "method": "Learned potentials made this structure. NEP89 quenched the two films, and PET-MAD relaxed them, and then, with every mass set to 25 u, melted the middle of the stack at 5000 K, held it at 3200 K for 4.5 ps, cooled it to 1400 K in 9 ps and then to 100 K, and relaxed it. r²SCAN at 500 eV (PAW, Γ point, dipole correction) then relaxed it for up to 12 steps, towards 0.12 eV/Å. Atoms tagged 0 stayed where the potentials put them, and those tagged 2 moved as one body. The undoped stacks' and crystalline oxides' values were calculated beforehand in the DFT code, with the same PAW files. A threshold shift is the vacuum step of a blank, which is the same stack with a layer of HfO₂, less this stack's. In trials with P alone, no chain of bonds joined the silica to the hafnia in 3 of 16 cells. The shift of such a cell is that of two separate faces with the oxide between them, and not of a bonded gate stack.", "check_against_measurements": "This method missed its check: for six elements, differences between mean shifts were 0.32 V off, where 0.25 was allowed and predicting no change gives 0.44. That supports a large change's direction, and not its size. The other quantities are unchecked. Measured with Al alone, in other stacks: +40 mV for each 10¹⁴/cm² (Suarez-Segovia et al., IEEE Electron Device Letters), and +0.12 V for 0.56 nm of its oxide (Zheng et al., IEEE Transactions on Electron Devices, 2022). No measured shift was compared for P.", "limits": "There is no silicon channel, gate metal or fixed charge, and the layer was put at the interface by hand. The potentials have no explicit long-range electrostatics. PET-MAD's energies favour large dipoles more than r²SCAN's do, so it probably exaggerates differences between layers. The slab's free faces can set its gap. The melt's height is fixed by an assumed volume for each oxide, which the added thickness mostly repeats.", "note": "This is one small glass. Its step scatters from glass to glass by 0.6 to 1.2 V, depending on the layer, so only the mean of many is a prediction. A state's shares are as the DFT code divides it among the atoms, and another division would give other shares.", "zero_of_the_shifts": "The blank only adds HfO₂ to HfO₂, which should shift nothing, yet its vacuum step lies 0.26 ± 0.05 V from that of the stack with no layer, for an unknown cause. So the zero of these shifts is unsure by about that much, and those from the blank were mostly more negative than the measured ones.", "threshold_shift_of_all_cells_V": {"mean": -0.291, "standard_error": 0.093, "cells": 126, "mean_from_the_stack_with_no_layer": -0.027}, "r2SCAN": {"vacuum_step_hafnia_less_silica_eV": -0.357, "slab_gap_eV": 4.184, "highest_filled_state_shares": {"Si": 0.0, "O": 0.94, "Hf": 0.06, "P": 0.0, "Al": 0.0}, "lowest_empty_state_shares": {"Si": 0.0, "O": 0.43, "Hf": 0.56, "P": 0.0, "Al": 0.0}, "threshold_shift_V": -1.183, "largest_force_left_eV_per_angstrom": 0.065, "dopants": {"Al": {"effective_coordination_number": 3.77, "oxygen_bond_angstrom": 1.758, "share_of_its_oxygens_on_Si": 0.38, "share_of_its_oxygens_on_Hf": 0.12}, "P": {"effective_coordination_number": 3.93, "oxygen_bond_angstrom": 1.534, "share_of_its_oxygens_on_Si": 0.09, "share_of_its_oxygens_on_Hf": 0.59}}, "Si_O_Si_bridges": 45, "oxygens_on_one_Si": 6, "O_O_bonds": 0}, "structure_from_the_learned_potentials": {"cell_angstrom": [10.5, 10.5, 30.0], "elements": "Si O Si O O O O Si Si Si O Si Si O O O O O Si O O O Si Si O O Si O O Si Si O Si O O O O O Si O O Si O O O O O Si Si O O O O Si Si O O O O O O Si Si O O O O Si O Si O O O Hf Hf O Hf Hf O Hf Hf O O O O O O O O O Hf Hf Hf O O O O O O O Hf Hf Hf Hf O O O O Hf O O O Hf O O Hf O O O O O Hf O O O O O Hf O O O O Hf O Hf Hf Hf Hf O O O O O Hf O P O O O O O O Al P O O O Al O P O P O O O P P O O O", "tags": "11111001000011011001110101010110000100111000010100101100000111001011101122211121121121111122211112121112121211111212221211212212111211111211122111111111111111111111111111", "positions_angstrom": [[5.356, 7.313, 11.35], [0.303, 10.387, 12.057], [1.354, 4.052, 10.581], [4.385, 1.998, 12.325], [7.236, 0.164, 9.859], [4.228, 0.771, 6.032], [3.615, 0.023, 8.386], [0.487, 6.708, 10.084], [8.544, 1.323, 6.148], [1.654, 8.799, 6.652], [7.317, 7.693, 6.129], [6.32, 3.353, 6.184], [6.739, 5.501, 9.646], [7.588, 4.08, 9.6], [10.498, 6.438, 8.573], [6.647, 6.331, 11.05], [0.302, 5.258, 10.886], [3.289, 8.769, 6.483], [4.272, 9.977, 7.001], [5.837, 8.844, 11.307], [2.313, 0.9, 12.922], [9.759, 8.733, 16.473], [1.027, 1.058, 5.863], [6.195, 3.272, 9.159], [3.034, 5.487, 8.049], [5.326, 4.678, 9.296], [7.544, 6.204, 6.771], [10.26, 7.95, 10.792], [8.376, 9.32, 8.012], [5.903, 2.1, 11.898], [7.585, 3.106, 14.006], [3.107, 3.1, 7.158], [0.102, 6.146, 6.993], [7.594, 2.522, 5.599], [7.888, 10.376, 5.732], [8.991, 2.656, 13.331], [9.104, 5.886, 6.464], [1.35, 9.315, 8.194], [3.426, 1.876, 13.583], [9.823, 10.447, 9.836], [2.037, 7.031, 9.896], [2.081, 4.222, 7.693], [1.308, 1.248, 7.468], [0.946, 4.78, 6.686], [2.177, 1.953, 5.085], [0.92, 2.729, 11.661], [8.712, 1.345, 7.792], [6.99, 9.977, 11.319], [7.343, 9.203, 6.732], [6.665, 4.953, 6.191], [6.598, 3.298, 12.7], [1.139, 9.95, 5.605], [6.59, 0.686, 12.284], [3.22, 5.96, 9.637], [8.544, 0.18, 8.916], [5.803, 9.532, 7.124], [6.145, 2.661, 7.662], [0.892, 7.412, 6.343], [7.179, 6.339, 8.35], [5.794, 2.242, 10.29], [1.296, 3.606, 9.024], [1.386, 1.002, 11.625], [2.012, 0.276, 8.58], [4.918, 3.121, 5.347], [2.865, 4.693, 10.686], [10.025, 1.533, 5.503], [1.901, 0.805, 10.116], [9.843, 9.456, 11.144], [4.442, 6.932, 10.079], [3.613, 2.255, 5.858], [1.977, 7.263, 12.592], [8.383, 9.329, 11.811], [2.209, 9.792, 23.066], [9.215, 8.12, 24.197], [0.476, 5.684, 22.588], [0.606, 6.456, 20.61], [9.302, 2.711, 21.993], [6.125, 8.688, 17.087], [9.225, 4.694, 23.094], [3.644, 0.692, 19.761], [5.548, 8.308, 20.759], [7.466, 6.875, 24.324], [5.094, 3.259, 17.061], [7.632, 1.222, 21.777], [5.714, 1.728, 23.771], [5.817, 4.597, 19.084], [9.268, 10.158, 19.176], [3.983, 1.186, 17.824], [0.122, 9.052, 21.214], [5.561, 7.818, 18.869], [3.956, 0.393, 23.604], [7.458, 0.392, 23.615], [5.713, 8.129, 24.19], [4.303, 6.426, 20.675], [3.977, 3.787, 21.579], [0.125, 8.024, 18.771], [8.607, 2.489, 19.741], [3.968, 9.315, 24.907], [1.256, 1.955, 17.26], [9.216, 1.724, 23.787], [0.888, 6.124, 18.572], [5.536, 1.155, 16.237], [4.112, 6.347, 18.696], [3.976, 5.687, 22.587], [5.664, 1.532, 20.12], [2.215, 1.728, 23.769], [5.457, 9.821, 15.66], [2.204, 7.221, 22.39], [8.045, 4.462, 19.524], [3.794, 1.288, 21.796], [2.65, 4.86, 18.501], [3.878, 9.329, 20.736], [2.148, 2.825, 21.951], [5.726, 4.701, 23.084], [7.822, 6.23, 20.575], [0.455, 0.39, 23.614], [5.706, 7.22, 22.384], [3.966, 6.873, 24.327], [6.596, 0.04, 17.894], [0.461, 9.31, 24.915], [4.026, 7.896, 16.976], [7.588, 0.687, 19.702], [7.455, 9.313, 24.915], [2.577, 2.404, 19.732], [2.225, 4.698, 23.085], [0.466, 6.869, 24.333], [7.42, 3.816, 21.47], [7.481, 5.685, 22.586], [0.436, 3.868, 21.47], [5.346, 5.731, 16.957], [3.968, 1.56, 15.019], [5.715, 9.793, 23.055], [2.911, 2.944, 17.781], [2.51, 7.397, 19.05], [9.153, 8.124, 20.298], [0.312, 9.91, 17.889], [5.636, 2.723, 21.917], [2.212, 8.124, 24.195], [1.869, 10.15, 19.31], [9.772, 4.971, 18.79], [0.45, 1.43, 21.847], [9.219, 7.217, 22.389], [9.209, 9.788, 23.069], [1.838, 8.435, 20.641], [2.789, 3.398, 13.579], [5.901, 4.458, 17.541], [2.431, 4.053, 15.984], [9.857, 3.365, 16.387], [9.39, 6.263, 16.5], [9.786, 0.814, 16.607], [3.115, 8.09, 14.7], [4.538, 7.114, 12.796], [8.73, 4.674, 16.162], [2.65, 8.038, 16.276], [3.146, 5.692, 14.258], [7.487, 7.824, 15.838], [0.671, 1.995, 14.797], [0.12, 3.052, 13.468], [8.093, 7.748, 18.152], [2.238, 4.452, 14.562], [7.839, 4.529, 14.719], [0.092, 2.031, 16.226], [6.908, 2.065, 15.078], [7.454, 4.271, 17.401], [1.957, 9.341, 16.569], [8.736, 7.658, 16.737], [3.107, 7.094, 13.482], [0.792, 4.622, 14.067], [7.338, 9.217, 20.601], [1.793, 6.815, 16.562]]}, "structure_after_r2SCAN": {"cell_angstrom": [10.5, 10.5, 30.0], "elements": "Si O Si O O O O Si Si Si O Si Si O O O O O Si O O O Si Si O O Si O O Si Si O Si O O O O O Si O O Si O O O O O Si Si O O O O Si Si O O O O O O Si Si O O O O Si O Si O O O Hf Hf O Hf Hf O Hf Hf O O O O O O O O O Hf Hf Hf O O O O O O O Hf Hf Hf Hf O O O O Hf O O O Hf O O Hf O O O O O Hf O O O O O Hf O O O O Hf O Hf Hf Hf Hf O O O O O Hf O P O O O O O O Al P O O O Al O P O P O O O P P O O O", "tags": "11111001000011011001110101010110000100111000010100101100000111001011101122211121121121111122211112121112121211111212221211212212111211111211122111111111111111111111111111", "positions_angstrom": [[5.44, 7.398, 11.238], [0.389, 10.457, 12.035], [1.417, 4.121, 10.56], [4.5, 2.062, 12.362], [7.266, 0.224, 9.861], [4.228, 0.771, 6.032], [3.615, 0.023, 8.386], [0.535, 6.768, 10.061], [8.544, 1.323, 6.148], [1.654, 8.799, 6.652], [7.317, 7.693, 6.129], [6.32, 3.353, 6.184], [6.768, 5.492, 9.64], [7.609, 4.071, 9.577], [10.498, 6.438, 8.573], [6.699, 6.37, 11.004], [0.373, 5.327, 10.879], [3.289, 8.769, 6.483], [4.272, 9.977, 7.001], [5.926, 8.921, 11.209], [2.389, 1.078, 12.922], [10.186, 9.117, 16.18], [1.027, 1.058, 5.863], [6.207, 3.275, 9.154], [3.034, 5.487, 8.049], [5.347, 4.683, 9.298], [7.544, 6.204, 6.771], [10.317, 8.013, 10.764], [8.376, 9.32, 8.012], [5.99, 2.174, 11.874], [7.747, 3.377, 13.795], [3.107, 3.1, 7.158], [0.102, 6.146, 6.993], [7.594, 2.522, 5.599], [7.888, 10.376, 5.732], [9.11, 2.823, 13.114], [9.104, 5.886, 6.464], [1.35, 9.315, 8.194], [3.492, 2.086, 13.58], [9.848, 10.477, 9.811], [2.08, 7.087, 9.825], [2.081, 4.222, 7.693], [1.308, 1.248, 7.468], [0.946, 4.78, 6.686], [2.177, 1.953, 5.085], [1.014, 2.816, 11.616], [8.712, 1.345, 7.792], [7.068, 10.052, 11.331], [7.343, 9.203, 6.732], [6.665, 4.953, 6.191], [6.706, 3.455, 12.518], [1.139, 9.95, 5.605], [6.698, 0.777, 12.287], [3.267, 6.016, 9.599], [8.544, 0.18, 8.916], [5.803, 9.532, 7.124], [6.145, 2.661, 7.662], [0.892, 7.412, 6.343], [7.179, 6.339, 8.35], [5.795, 2.237, 10.265], [1.321, 3.624, 9.028], [1.468, 1.081, 11.622], [2.012, 0.276, 8.58], [4.918, 3.121, 5.347], [2.92, 4.768, 10.66], [10.025, 1.533, 5.503], [1.942, 0.846, 10.105], [9.914, 9.52, 11.142], [4.504, 6.999, 9.982], [3.613, 2.255, 5.858], [2.096, 7.581, 12.429], [8.458, 9.399, 11.816], [2.611, 10.24, 22.816], [9.617, 8.569, 23.946], [0.878, 6.132, 22.338], [1.015, 6.88, 20.37], [9.7, 3.162, 21.752], [6.478, 9.061, 16.79], [9.627, 5.143, 22.843], [3.994, 1.122, 19.576], [5.937, 8.716, 20.484], [7.868, 7.324, 24.074], [5.357, 3.695, 16.846], [8.027, 1.673, 21.519], [6.116, 2.177, 23.52], [6.158, 5.058, 18.816], [9.62, 10.555, 18.971], [4.28, 1.61, 17.658], [0.519, 9.475, 20.981], [5.914, 8.238, 18.59], [4.358, 0.841, 23.353], [7.86, 0.841, 23.364], [6.115, 8.577, 23.939], [4.706, 6.856, 20.418], [4.377, 4.238, 21.329], [0.467, 8.443, 18.534], [8.953, 2.934, 19.439], [4.37, 9.763, 24.656], [1.472, 2.279, 17.113], [9.618, 2.173, 23.536], [1.259, 6.544, 18.361], [5.755, 1.504, 16.109], [4.481, 6.755, 18.442], [4.378, 6.136, 22.336], [6.041, 1.989, 19.863], [2.617, 2.177, 23.518], [5.698, 10.219, 15.432], [2.606, 7.67, 22.139], [8.384, 4.904, 19.246], [4.199, 1.751, 21.561], [3.005, 5.266, 18.247], [4.281, 9.762, 20.51], [2.542, 3.283, 21.719], [6.128, 5.15, 22.833], [8.191, 6.69, 20.309], [0.857, 0.839, 23.363], [6.108, 7.669, 22.134], [4.368, 7.322, 24.077], [6.883, 0.425, 17.657], [0.863, 9.759, 24.664], [4.346, 8.252, 16.699], [7.94, 1.133, 19.452], [7.857, 9.762, 24.665], [2.9, 2.831, 19.525], [2.627, 5.147, 22.835], [0.868, 7.318, 24.083], [7.823, 4.274, 21.21], [7.883, 6.133, 22.336], [0.83, 4.318, 21.223], [5.719, 6.157, 16.667], [4.028, 1.91, 15.042], [6.117, 10.242, 22.804], [3.165, 3.325, 17.569], [2.897, 7.818, 18.818], [9.526, 8.595, 20.076], [0.655, 10.323, 17.674], [6.036, 3.178, 21.674], [2.614, 8.572, 23.945], [2.234, 10.57, 19.092], [10.085, 5.462, 18.478], [0.842, 1.881, 21.601], [9.621, 7.666, 22.138], [9.611, 10.236, 22.819], [2.236, 8.868, 20.405], [2.952, 3.653, 13.438], [6.219, 4.872, 17.274], [2.482, 4.372, 15.813], [10.097, 3.747, 16.182], [9.605, 6.68, 16.064], [9.943, 1.208, 16.506], [3.318, 8.412, 14.477], [4.638, 7.247, 12.668], [8.993, 5.066, 15.849], [2.948, 8.432, 16.072], [3.186, 5.983, 14.117], [7.861, 8.403, 15.425], [0.832, 2.269, 14.661], [0.213, 3.264, 13.339], [8.397, 8.197, 17.746], [2.329, 4.709, 14.374], [8.095, 4.825, 14.41], [0.286, 2.387, 16.103], [7.081, 2.422, 14.924], [7.76, 4.65, 17.12], [2.316, 9.764, 16.362], [9.076, 8.113, 16.344], [3.213, 7.361, 13.327], [0.899, 4.854, 13.831], [7.7, 9.662, 20.363], [2.062, 7.236, 16.383]]}, "run_times": ["melt and quench of 2 cells with the learned potential PET-MAD, 64 runs (170 atoms): 2,314 to 6,516 s each on 4 vCPUs (AMD EPYC, Intel Xeon).", "r²SCAN relaxation, 128 runs (170 atoms): 113 to 1,440 s each on 16 vCPUs (AMD EPYC, Intel Xeon).", "HSE06 single point, 3 runs (170 atoms): 576 to 967 s each on 16 vCPUs (AMD EPYC, Intel Xeon)."]}